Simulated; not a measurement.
{"series": "HF* → F* + H* on Ir(211)", "what_changes": "the layer that covers the face", "about": "These values are gathered from the members' own records, and the series may have further members that aren't given here. A pair of members is compared in the methods that have both. The methods disagree on it if two put it in opposite orders, each by more than any stated margin, and it's otherwise too close to tell if one is within that margin. Signs are counted likewise. A percentage is null where the mean size is within the margin. Agreement between methods doesn't show that they're right.", "quantities": [{"quantity": "the top above the free molecule, in eV", "methods_and_checks": ["Plane-wave PAW DFT. rev-vdW-DF2 made the structures and vibrations, from starts that learned potentials proposed, and r²SCAN+rVV10, optB88-vdW and RPBE are single points on those structures. optB88-vdW is close kin to rev-vdW-DF2, so their agreement shows little. RPBE has no dispersion, so it binds large fragments too weakly, to the slab and to each other. A star marks what is adsorbed. Energies are electronic, with no zero-point energy unless they say so. PET-MAD ran with D3 dispersion. A covered cell keeps its whole layer, and no barrier to getting through that is counted. Against 15 barriers of small molecules on Ru, Rh, Ir and NiAl, derived from measurements (three are those of functionals that match molecular beams, one of them RPBE), the mean absolute error was 0.41 eV (46% of the mean size) in rev-vdW-DF2, 0.50 (55%) in r²SCAN+rVV10, 0.35 (39%) in optB88-vdW and 0.16 (18%) in RPBE. On average rev-vdW-DF2 put the 7 from the gas 0.56 eV (77%) too low, the 5 splittings on the surface 0.29 eV (31%) too low and the 3 recombinations 0.28 eV (22%) too high. In rev-vdW-DF2, 29 differences between them of over 0.2 eV (0.87 on average) were 58% off, and 86% had the right sign. So rev-vdW-DF2 missed our pass mark (0.2 eV and 25%, with differences under 50% off and 85% right in sign). RPBE met it. Trends between faces are barely tested. No measured case had a halogen, a precursor or a large ligand, or was on Mo or a silicide. That check is of clean faces. Among spectators only two values were checked, water's binding among O on Ru and CO's barrier to burning among O on Rh (with 0.44 of a layer, against the measured 0.5), and the mean absolute error was 0.18 eV (20% of the mean size) in rev-vdW-DF2, 0.33 (37%) in r²SCAN+rVV10, 0.18 (21%) in optB88-vdW and 0.27 (30%) in RPBE. These are too few for a pass."], "members": [{"member": "none", "rev-vdW-DF2": 0.04, "r²SCAN+rVV10": -0.07, "optB88-vdW": 0.05, "RPBE": 0.35}, {"member": "F*, 16 in the cell, or 14.6 a nm²", "note": "On the lowest proposed path DFT couldn't converge this step's saddle, so the barrier is only an estimate, which may be too high or too low. Its own record lists doubts. ", "rev-vdW-DF2": 1.29, "r²SCAN+rVV10": 0.97, "optB88-vdW": 1.34, "RPBE": 2.09}], "agreement": {"margin": 0.05, "all methods but RPBE": {"on_each_member's_sign": {"agree": 1, "disagree": 0, "too_close_to_tell": 1}, "on_each_pair's_order": {"agree": 1, "disagree": 0}}, "all methods": {"on_each_member's_sign": {"agree": 1, "disagree": 1}, "on_each_pair's_order": {"agree": 1, "disagree": 0}}, "r²SCAN+rVV10 against rev-vdW-DF2": {"on_each_member's_sign": {"agree": 1, "disagree": 0, "too_close_to_tell": 1}, "on_each_pair's_order": {"agree": 1, "disagree": 0}, "mean_difference": -0.215, "mean_absolute_difference_as_percent_of_the_mean_size": 32.3, "mean_absolute_difference_in_changes_between_members_as_percent_of_their_mean_size": 16.8}, "optB88-vdW against rev-vdW-DF2": {"on_each_member's_sign": {"agree": 1, "disagree": 0, "too_close_to_tell": 1}, "on_each_pair's_order": {"agree": 1, "disagree": 0}, "mean_difference": 0.03, "mean_absolute_difference_as_percent_of_the_mean_size": 4.5, "mean_absolute_difference_in_changes_between_members_as_percent_of_their_mean_size": 3.2}, "RPBE against rev-vdW-DF2": {"on_each_member's_sign": {"agree": 1, "disagree": 0, "too_close_to_tell": 1}, "on_each_pair's_order": {"agree": 1, "disagree": 0}, "mean_difference": 0.555, "mean_absolute_difference_as_percent_of_the_mean_size": 83.5, "mean_absolute_difference_in_changes_between_members_as_percent_of_their_mean_size": 39.2}}}]}